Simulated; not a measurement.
{"formula": "C4H20N18O2", "space_group": "P-1", "property": "relaxed structure and formation energy", "method": {"name": "r²SCAN+rVV10", "program": "dft", "known_error": "On molecular and organic crystals with hydrogen in our tests, none with a Hubbard U, it put 14 formation energies 0.1 eV per atom below their measured enthalpies, and made volumes 5% too small, on average. Its competing phases and elements may have used any of our builds. Put on one zero, their energies agreed within 0.13 meV per atom in nine of ten, but about one magnetic run in fifty ended in another state."}, "notes": ["The hull is built from a list of measured and predicted phases of these elements, in the same method. Most of those were relaxed by a learned potential and then loosely by DFT, which in a few left the potential's cell as it was.", "The formation energy leaves out zero-point energy, which matters with so much hydrogen, and in our tests those of compounds rich in N–H bonds lay 0.06 to 0.19 eV per atom below their measured enthalpies.", "The cohesive energy is relative to free atoms, and not to free molecules.", "An organic compound can lie far above the hull and still keep, since its bonds change only over high barriers.", "The groups are judged by their atoms' distances, and leave out bonds to metals.", "A label such as C1 counts that element's sites, in the structure's order.", "The formation energy is relative to graphite, H₂ molecules, O₂ molecules and N₂ molecules.", "Our list of phases has no other structure of this formula, so none was compared.", "In a crystal of molecules, the gap in r²SCAN+rVV10 was typically 35 to 45% narrower than by G₀W₀ in our tests."], "caution": "Some of these results are doubtful; see the notes after them.", "values": {"formation_energy_eV_per_atom": -0.16, "energy_above_hull_meV_per_atom": 198, "cohesive_energy_eV_per_atom": 4.01, "band_gap_eV": 4.37, "gap_is_direct": false, "least_direct_gap_eV": 4.44, "density_g_per_cm3": 1.62, "volume_Å3_per_atom": 8.2, "magnetic_order": "none", "covalent_groups_of_non_metals_per_formula_unit": {"C2N8": 1, "CH8N5": 2, "H2O": 2}, "dimensions_of_bonding": 0, "is_polar": false, "nearest_neighbours_Å": {"H–O": 0.98, "H–N": 1.01, "N–N": 1.31, "C–N": 1.33}, "neighbours": {"C1": "2 N at 1.34 Å and 1 C at 1.44 Å", "C2": "3 N at 1.33 Å", "H1": "1 N at 1.02 Å, facing 1 N at 2.11 Å (N–H···N 146°)", "H2 and H6": "1 N at 1.02 Å, facing 1 O at 2.27 to 2.28 Å (N–H···O 121 to 132°)", "H3": "1 N at 1.02 Å, facing 1 N at 2.65 Å (N–H···N 132°)", "H4 and H8": "1 O at 0.98 Å, facing 1 N at 1.81 to 1.85 Å (O–H···N 169 to 170°)", "H5": "1 N at 1.03 Å, facing 1 O at 1.96 Å (N–H···O 166°)", "H7 and H10": "1 N at 1.02 to 1.03 Å, facing 1 N at 1.88 to 1.96 Å (N–H···N 156 to 170°)", "H9": "1 N at 1.01 Å, facing 1 N at 2.27 Å (N–H···N 140°)", "O": "2 H at 0.98 Å (105° apart)", "N1 and N6": "1 N at 1.33 Å and 1 C at 1.34 Å (N–N–C 104 to 105°)", "N2 and N7": "2 N at 1.31 to 1.33 Å (109 to 110° apart)", "N3 and N5": "2 H at 1.02 to 1.03 Å (106 to 107° apart) and 1 N at 1.40 to 1.41 Å", "N4 and N8": "1 H at 1.02 to 1.03 Å, 1 C at 1.33 Å and 1 N at 1.40 to 1.41 Å (C–N–N 120 to 121°)", "N9": "2 H at 1.01 and 1.02 Å (121° apart) and 1 C at 1.33 Å"}, "lowest_mixture_of_other_formulas": [{"formula": "C3H6N6", "space_group": "P2_1/c", "share_of_atoms": 0.341, "formation_energy_eV_per_atom": -0.23}, {"formula": "NH4CH2O2N", "space_group": "Ibam", "share_of_atoms": 0.25, "formation_energy_eV_per_atom": -0.731, "structure_is_from": "the Materials Project"}, {"formula": "NH3", "space_group": "P2_13", "share_of_atoms": 0.242, "formation_energy_eV_per_atom": -0.365, "structure_is_from": "the Materials Project"}, {"formula": "N2", "space_group": "P4_2/mnm", "share_of_atoms": 0.167, "formation_energy_eV_per_atom": -0.047, "structure_is_from": "the Materials Project"}], "energy_above_that_mixture_meV_per_atom": 198}, "structure": {"cell": {"a": 7.493, "b": 7.369, "c": 7.949, "alpha": 79.93, "beta": 68.85, "gamma": 61.81}, "sites": [["C", "2i", 0.0615, 0.4313, 0.4239], ["C", "2i", 0.4112, 0.7018, 0.312], ["H", "2i", 0.0968, 0.8949, 0.3617], ["H", "2i", 0.0828, 0.7101, 0.1558], ["H", "2i", 0.2074, 0.823, 0.7008], ["H", "2i", 0.2068, 0.1594, 0.9787], ["H", "2i", 0.2051, 0.8492, 0.0354], ["H", "2i", 0.2581, 1.0146, 0.602], ["H", "2i", 0.2686, 0.4733, 0.7768], ["H", "2i", 0.398, 0.9912, 0.8424], ["H", "2i", 0.4097, 0.4698, 0.9152], ["H", "2i", 0.4417, 0.2866, 0.516], ["O", "2i", 0.2419, 0.0736, 0.8788], ["N", "2i", 0.0137, 0.5767, 0.7026], ["N", "2i", 0.1526, 0.2775, 0.1843], ["N", "2i", 0.2306, 0.899, 0.5809], ["N", "2i", 0.2253, 0.7777, 0.2819], ["N", "2i", 0.2191, 0.7261, 0.1226], ["N", "2i", 0.2671, 0.296, 0.3909], ["N", "2i", 0.3193, 0.2019, 0.2397], ["N", "2i", 0.4179, 0.7617, 0.4577], ["N", "2i", 0.4094, 0.4354, 0.7974]], "relaxed_in": "r²SCAN+rVV10", "before_relaxation": {"source": "a calculated one from the Materials Cloud three-dimensional crystals database, as copied in the data set Massive Atomic Diversity", "space_group": "P-1", "cell": {"a": 7.533, "b": 7.754, "c": 8.049, "alpha": 89.17, "beta": 74.48, "gamma": 62.12}, "sites": [["C", "2i", 0.0637, 0.4354, 0.4195], ["C", "2i", 0.3975, 0.712, 0.3253], ["H", "2i", 0.0802, 0.8888, 0.3652], ["H", "2i", 0.0986, 0.6901, 0.1323], ["H", "2i", 0.1498, 0.7822, 0.6639], ["H", "2i", 0.209, 0.1212, 0.993], ["H", "2i", 0.2138, 0.8241, 0.0429], ["H", "2i", 0.2151, 0.9501, 0.7059], ["H", "2i", 0.2797, 0.4627, 0.7559], ["H", "2i", 0.4097, 0.9329, 0.8703], ["H", "2i", 0.4179, 0.4616, 0.9053], ["H", "2i", 0.4739, 0.2734, 0.4795], ["O", "2i", 0.2515, 0.0062, 0.9074], ["N", "2i", 0.01, 0.5872, 0.7088], ["N", "2i", 0.1597, 0.2803, 0.1697], ["N", "2i", 0.194, 0.8822, 0.6076], ["N", "2i", 0.217, 0.7698, 0.2868], ["N", "2i", 0.2255, 0.7117, 0.12], ["N", "2i", 0.2723, 0.3204, 0.3783], ["N", "2i", 0.3265, 0.2256, 0.2221], ["N", "2i", 0.3897, 0.7775, 0.4812], ["N", "2i", 0.4186, 0.4099, 0.7883]]}}, "notes_on_the_results": {"notes": ["DFT reaches this structure both by itself and after a learned potential has taken the relaxation's first steps. No distortion of lower symmetry was looked for, except any that an order of spins or orbitals brings, so the crystal may be unstable against one.", "The crystal's relaxation moved far from the starting structure.", "The strongest bonds, judged by their lengths, form separate CH₈N₅, C₂N₈ and H₂O groups, and the shortest contact between those is H–N at 1.81 Å. Between atoms other than H it is O–N at 2.78 Å.", "No moments survive from a start with parallel spins.", "The band gap is indirect, from the zone-boundary point k = (0.5, 0, 0) to the zone-boundary point k = (0, 0.5, 0). The least direct gap lies at the zone-boundary point k = (0, 0.5, 0.5). Here k is in the reciprocal axes of the conventional cell."]}, "run_times": {"relaxation_and_ground_state": ["The learned potential PET-MAD, first guess at the structure, which DFT may not use (44 atoms): 32 s on 4 vCPUs (AMD EPYC).", "r²SCAN+rVV10 single point, 2 runs (44 atoms, 3×3×3 k-mesh, spin-polarised): 6 to 7 s each on 16 vCPUs (AMD EPYC).", "r²SCAN+rVV10 relaxation, 4 runs (44 atoms): from 5 s (3×3×3 k-mesh, 2 steps) to 45 s (3×3×3 k-mesh, 17 steps) on 16 vCPUs, summing to 75 s.", "r²SCAN+rVV10 single point with band energies, 3 runs (44 atoms, 3×3×3 k-mesh): from 6 s (bands at 15 k-points) to 10 s (bands at 126 k-points) on 16 vCPUs (AMD EPYC), summing to 24 s.", "Together these used 32 vCPU-minutes."]}}